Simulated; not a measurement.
{"what": "The least recoil energy that knocks SiI off a surface, as in sputtering and in the ion step of plasma atomic layer etching", "surface": "Si(100)-(2×1), with one H on each dimer atom, then modified (H replaced by I: 1 in the cell, or 0.8 per nm²)", "kick": "It's given to the group SiI, led by its Si, along the outward normal. All its atoms get the same velocity, whereas a real collision usually hits one. Of a recoil of the Si alone, only 18% would be the motion of the group as a whole, so its threshold could be quite different.", "series": "Other records change the material, its ending, the modifier, its coverage, the kicked atoms or the angle.", "method": "Born–Oppenheimer molecular dynamics in plane-wave PAW DFT, with r²SCAN in VASP, a cutoff of 400 eV and no dipole correction. It has a shifted 2×2 mesh, Gaussian smearing of 0.08 eV, whose free energy it follows, and the PAW files H, I and Si.", "search": "The kicked atoms are given one common velocity, and the rest start still, at 0 K. Velocity Verlet moves them on VASP's forces, with no thermostat and a time step that keeps each move under about 0.1 Å. As bonds stretch, the electrons are solved again from spin-polarised starts, and a lower state is taken. A trial near the threshold then goes back to about where that state became the lower. The energy that it still gains is added to the outward motion of the kicked atoms and their ligands. A trial ends once the leading atom has turned back, or has come clear, with whatever it carries, by 2.5 Å more than the covalent radii's sum and at least 4 Å, or by 0.8 Å less once it's over the whole slab and pulled by under 0.2 eV/Å. One that does neither in 1.6 ps or 700 steps, or that nears the slab's next image, counts as not leaving. One that is clear counts as leaving if it has energy to spare. That is its kinetic energy along the normal, less the binding that remains and the numerical drift of the total energy, of which a hot molecule, or one with atoms that weren't kicked, is charged only its rise's share. The binding comes from the slab and the fragment calculated apart, each neutral and as it stands. Kicks are tried until one that takes it off and one that doesn't lie within 6%. That assumes that a stronger kick never does less, which can fail where the atom runs into others or can take them with it. Where that seemed likely, a weaker kick was tried too.", "limits": "This is one site and one direction, and counts only the first flight. What leaves is taken to be neutral, and the electrons stay in their lowest state that was found. Their total spin is free to change, which a real flight may be too quick for, and would then cost more. There are no vibrations, which would spread the threshold, and no spin–orbit coupling, which would lower it for a heavy open-shell atom. It isn't the ion energy at which sputtering begins, since an ion passes on only part of its energy, and that has to be turned outwards.", "check_against_measurements": "Three thresholds in r²SCAN were checked against electron-beam damage. A threshold's largest part is the energy to free an atom, which was checked by 24 elements' cohesive energies, without zero-point or spin–orbit terms. In r²SCAN those are a mean of 0.36 eV (6%) off, and the differences between elements 0.51 eV (25%), of which 94% have the right sign. The three thresholds meet the marks that were set beforehand, but those differences miss theirs, of 20%, so a comparison between elemental solids is rough. Si's own cohesive energy is 4.67 eV, 0.2% over its sublimation enthalpy at 298 K (CODATA, 1989). Its bonds to other elements weren't checked.", "slab": "H₂₃ISi₅₆, over 118 Å². The slab was cut from the bulk crystal, with 7 atomic layers and an H-capped back. The lowest 2 layers and their H are held. Of the surface before its modification: This is the flat monohydride, whereas a wafer that was last cleaned in HF is rougher and richer in H. The modified layer is the lowest, in r²SCAN+rVV10 in our DFT code, of those that learned potentials proposed after 4,610 trial structures. A plasma leaves a layer that is less ordered, and often thicker. Its lattice is r²SCAN+rVV10's, from our DFT code. Its free atoms were relaxed in r²SCAN in VASP, to a largest force of 0.04 eV/Å.", "threshold_in_r²SCAN": {"eV": 32.1, "between_eV": [31.24, 33.0], "found": "as the middle of those two kicks, to within 2.7%", "the_Si_leaves_just_above_it_as": "SiI, so stretched that it may come apart", "ratio_to_the_frozen_removal_energy": 5.0}, "doubts": ["Some of these results are doubtful; see the notes after them."], "the_kicked_atoms": {"about": "In r²SCAN, before the kick. Bonds are judged by distance, up to 1.25 times the covalent radii's sum, but none is counted between a compound's cations, and only one for an H on a non-metal. Bader's charges scatter by about 0.1 e between like atoms, and divide a bond between the host's own atoms unreliably.", "kicked_mass_Da": 155.0, "depth_of_the_Si_under_the_highest_atom_Å": 2.29, "bonds_to_the_rest_Å": {"Si–Si": [2.35, 2.35, 2.41]}, "bonds_within_the_group_Å": {"Si–I": [2.48]}, "Bader_charges_e": {"the_kicked_Si": 0.34, "the_whole_group": -0.19, "mean_of_the_atoms_that_hold_it": {"Si": 0.24}}, "the_slab's_gap_on_these_k_points_eV": 1.7}, "frozen_removal_energy": {"about": "The energy to take the kicked atoms far away with every atom frozen, theirs and the slab's, as single points on the r²SCAN structure. The slab and the free atoms are each neutral, and each the lowest that a few starting spins led to. The other methods start from r²SCAN's electronic states, and only rVV10 has long-range dispersion. Nothing relaxes, so it's more than a desorption energy.", "eV": {"r²SCAN": 6.42, "r²SCAN+rVV10": 6.69, "PBEsol": 6.44, "RPBE": 5.64, "HSE06": 6.5}, "the_methods": "agree that it costs energy", "spread_eV": 1.05, "spread_%_of_r²SCAN's": 16.4, "moments_in_r²SCAN_μB": {"free SiI": 1, "the slab that is left": 1.0}}, "trials_in_r²SCAN": [{"kick_eV": 9.288, "outcome": "the Si turned back", "kicked_atoms_that_tore_off_the_Si": ["I"], "others_that_flew_clear_and_were_taken_out": ["I, with 4.34 eV along the normal"], "after_fs": 102, "steps_calculated": 47, "highest_rise_of_the_group's_centre_Å": 2.05, "gained_by_changes_of_spin_state_eV": 0.04, "drift_of_the_total_energy_%_of_the_kick": 0.4}, {"kick_eV": 11.61, "outcome": "the Si turned back", "kicked_atoms_that_tore_off_the_Si": ["I"], "others_that_flew_clear_and_were_taken_out": ["I, with 6.26 eV along the normal"], "after_fs": 87, "steps_calculated": 40, "highest_rise_of_the_group's_centre_Å": 2.22, "gained_by_changes_of_spin_state_eV": 0.02, "drift_of_the_total_energy_%_of_the_kick": 0.1}, {"kick_eV": 14.51, "outcome": "the Si turned back", "kicked_atoms_that_tore_off_the_Si": ["I"], "others_that_flew_clear_and_were_taken_out": ["I, with 8.74 eV along the normal"], "after_fs": 84, "steps_calculated": 43, "highest_rise_of_the_group's_centre_Å": 2.44, "gained_by_changes_of_spin_state_eV": 0.03, "drift_of_the_total_energy_%_of_the_kick": 0.3}, {"kick_eV": 22.49, "outcome": "the Si turned back", "kicked_atoms_that_tore_off_the_Si": ["I"], "others_that_flew_clear_and_were_taken_out": ["I, with 15.28 eV along the normal"], "after_fs": 71, "steps_calculated": 52, "highest_rise_of_the_group's_centre_Å": 3.02, "gained_by_changes_of_spin_state_eV": 0.03, "drift_of_the_total_energy_%_of_the_kick": 0.2}, {"kick_eV": 28.0, "outcome": "the Si turned back", "kicked_atoms_that_tore_off_the_Si": ["I"], "others_that_flew_clear_and_were_taken_out": ["I, with 19.02 eV along the normal"], "after_fs": 99, "steps_calculated": 69, "highest_rise_of_the_group's_centre_Å": 3.57, "gained_by_changes_of_spin_state_eV": 0.01, "drift_of_the_total_energy_%_of_the_kick": 0.1}, {"kick_eV": 31.24, "outcome": "Si comes clear, but would fall back", "kicked_atoms_that_tore_off_the_Si": ["I"], "others_that_flew_clear_and_were_taken_out": ["I, with 20.02 eV along the normal"], "after_fs": 175, "steps_calculated": 115, "highest_rise_of_the_group's_centre_Å": 4.61, "drift_of_the_total_energy_%_of_the_kick": 0.2}, {"kick_eV": 33.0, "outcome": "SiI leaves, and is so stretched that it may come apart", "kicked_atoms_that_tore_off_the_Si": ["I"], "after_fs": 118, "steps_calculated": 86, "highest_rise_of_the_group's_centre_Å": 4.64, "kinetic_energy_along_the_normal_eV": 21.85, "binding_that_remains_eV": 0.12, "spare_eV": 21.7, "gained_by_changes_of_spin_state_eV": 0.07, "drift_of_the_total_energy_%_of_the_kick": 0.1}, {"kick_eV": 34.86, "outcome": "SiI leaves, and is so stretched that it may come apart", "kicked_atoms_that_tore_off_the_Si": ["I"], "after_fs": 94, "steps_calculated": 72, "highest_rise_of_the_group's_centre_Å": 5.1, "kinetic_energy_along_the_normal_eV": 24.44, "binding_that_remains_eV": 0.11, "spare_eV": 24.29, "gained_by_changes_of_spin_state_eV": 0.07, "drift_of_the_total_energy_%_of_the_kick": 0.1}], "the_slowest_flight_that_left": {"about": "In r²SCAN, after the kick of 33.0 eV. The rise, the kinetic energy and the pull are along the normal, for the centre of mass of the kicked atoms with any ligands that hung on them, less any that have broken away. Their moment is that within the PAW spheres, which hold only part of it.", "columns": ["fs", "rise_Å", "kinetic_energy_eV", "the_cell's_potential_energy_eV", "pull_back_eV_per_Å", "moment_μB"], "rows": [[8.33, 0.53, 32.02, 0.94, 3.35, 0.0], [16.8, 1.06, 29.87, 2.7, 4.5, 0.0], [25.36, 1.57, 27.76, 4.28, 3.3, 0.0], [34.02, 2.07, 26.39, 5.43, 2.27, 0.0], [42.8, 2.57, 25.4, 6.3, 1.8, 0.0], [51.72, 3.07, 24.54, 7.03, 1.67, 0.0], [60.8, 3.56, 23.75, 7.84, 1.51, 0.0], [70.02, 4.06, 23.06, 8.66, 1.27, 0.0], [79.38, 4.56, 22.59, 9.24, 0.79, 0.06]], "hardest_pull_eV_per_Å": 4.56, "at_a_rise_of_Å": 1.14, "as_SiI_comes_clear": {"angle_from_the_normal_deg": 4, "kinetic_energy_of_its_sideways_motion_eV": 0.08, "kinetic_energy_of_its_rotation_and_vibration_eV": 0.46, "kinetic_energy_of_the_slab_eV": 0.61, "largest_move_of_an_atom_of_the_slab_Å": 1.09}}, "tests_of_the_method": {"The frozen removal energy in r²SCAN on a Γ-centred 3×3 mesh": {"eV": 6.42, "difference_eV": 0.0, "difference_%": 0.0}}, "structure": {"about": "In Å, with atoms counted from 0.", "cell": [[10.872, 0.0, 0.0], [0.0, 10.872, 0.0], [0.0, 0.0, 25.2]], "symbols": ["Si", "Si", "Si", "Si", "Si", "Si", "Si", "Si", "Si", "Si", "Si", "Si", "Si", "Si", "Si", "Si", "H", "H", "H", "H", "H", "H", "H", "H", "H", "H", "H", "H", "H", "H", "H", "H", "Si", "Si", "Si", "Si", "Si", "Si", "Si", "Si", "Si", "Si", "Si", "Si", "Si", "Si", "Si", "Si", "Si", "Si", "Si", "Si", "Si", "Si", "Si", "Si", "Si", "Si", "Si", "Si", "Si", "Si", "Si", "Si", "Si", "Si", "Si", "Si", "Si", "Si", "Si", "Si", "H", "H", "H", "H", "H", "H", "I", "H"], "positions": [[5.436, 5.436, 2.928], [8.154, 8.154, 2.928], [5.436, 0.0, 2.928], [8.154, 2.718, 2.928], [0.0, 5.436, 2.928], [2.718, 8.154, 2.928], [0.0, 0.0, 2.928], [2.718, 2.718, 2.928], [9.513, 6.795, 4.287], [1.359, 9.513, 4.287], [9.513, 1.359, 4.287], [1.359, 4.077, 4.287], [4.077, 6.795, 4.287], [6.795, 9.513, 4.287], [4.077, 1.359, 4.287], [6.795, 4.077, 4.287], [4.63, 4.63, 2.006], [6.242, 6.242, 2.006], [7.348, 7.348, 2.006], [8.959, 8.959, 2.006], [4.632, 10.068, 2.0], [6.239, 0.804, 2.0], [7.35, 1.914, 2.0], [8.957, 3.522, 2.0], [0.804, 6.239, 2.0], [10.068, 4.632, 2.0], [3.522, 8.957, 2.0], [1.914, 7.35, 2.0], [0.806, 0.806, 2.006], [10.066, 10.066, 2.006], [1.912, 1.912, 2.006], [3.524, 3.524, 2.006], [8.177, 5.413, 5.642], [0.022, 8.131, 5.643], [8.131, 0.023, 5.644], [10.848, 2.741, 5.644], [2.694, 5.46, 5.644], [5.412, 8.177, 5.644], [2.741, 10.849, 5.642], [5.46, 2.694, 5.643], [1.357, 6.796, 7.083], [4.076, 9.514, 7.083], [1.358, 1.356, 6.916], [4.077, 4.076, 6.914], [6.797, 6.796, 6.916], [9.512, 9.512, 6.918], [6.795, 1.358, 7.086], [9.511, 4.077, 7.083], [-0.007, 5.441, 8.482], [2.712, 8.16, 8.482], [0.001, -0.001, 8.234], [2.722, 2.715, 8.227], [5.439, 5.432, 8.227], [8.155, 8.153, 8.234], [5.436, -0.002, 8.485], [8.156, 2.717, 8.486], [4.16, 6.731, 9.709], [6.871, 9.433, 9.726], [3.999, 1.432, 9.725], [6.72, 4.153, 9.725], [9.434, 6.873, 9.731], [1.28, 9.59, 9.731], [9.591, 1.282, 9.726], [1.422, 3.992, 9.709], [3.227, 4.926, 10.892], [5.942, 7.646, 10.949], [2.211, 0.508, 10.949], [4.931, 3.221, 10.941], [7.645, 5.942, 10.949], [10.364, 8.66, 10.953], [8.661, 10.364, 10.943], [0.507, 2.211, 10.949], [5.551, 8.024, 12.338], [2.591, 0.129, 12.342], [8.022, 5.561, 12.342], [10.739, 8.283, 12.346], [0.128, 2.601, 12.338], [5.278, 2.873, 12.349], [2.551, 5.602, 13.181], [8.279, 10.744, 12.335]], "held_atoms": [0, 1, 2, 3, 4, 5, 6, 7, 8, 9, 10, 11, 12, 13, 14, 15, 16, 17, 18, 19, 20, 21, 22, 23, 24, 25, 26, 27, 28, 29, 30, 31], "kicked_atoms": [64, 78], "direction_of_the_kick": [0, 0, 1], "moves_of_over_0.2_Å_by_the_end_of_the_trial_at_33.0_eV": {"Si 51": [0.1, 0.13, 0.25], "Si 52": [-0.13, -0.1, 0.25], "Si 56": [-0.33, -0.2, 0.2], "Si 58": [0.05, 0.18, 0.31], "Si 59": [-0.18, -0.05, 0.31], "Si 63": [0.2, 0.33, 0.2], "Si 64": [0.11, -0.11, 4.62], "Si 65": [-0.18, -0.13, 0.06], "Si 67": [0.31, -0.31, 0.62], "Si 71": [0.13, 0.18, 0.06], "H 77": [0.76, -0.76, 0.19], "I 78": [0.16, -0.16, 7.0]}}, "notes_on_the_results": {"doubts": ["A kick of 9.288 eV already tears I off the Si, which stays. So the kick that the Si needs doesn't show how strongly it's held."]}, "run_times": ["r²SCAN relaxation in VASP (80 atoms): 319 s on 32 vCPUs (Intel Xeon).", "single point in VASP (r²SCAN), 7 runs (78 to 80 atoms): 59 to 462 s each on 32 vCPUs (AMD EPYC, Intel Xeon).", "single points of a free atom or molecule in VASP, in several spin states (r²SCAN), 4 runs (1 to 2 atoms): 33 to 167 s each on 16 vCPUs (AMD EPYC).", "a leg of a r²SCAN trajectory in VASP, 15 runs (80 atoms): 704 to 4,801 s each on 32 vCPUs (AMD EPYC, Intel Xeon).", "single points in VASP (r²SCAN, r²SCAN+rVV10, PBEsol, RPBE), 2 runs (78 to 80 atoms): 93 to 224 s each on 32 vCPUs (AMD EPYC).", "single points of a free atom or molecule in VASP, in several spin states (r²SCAN, r²SCAN+rVV10, PBEsol, RPBE) (2 atoms): 74 s on 16 vCPUs (AMD EPYC).", "r²SCAN single point in VASP, with Bader's charges by critic2 (80 atoms): 99 s on 32 vCPUs (AMD EPYC).", "single points in VASP (r²SCAN, HSE06), 2 runs (78 to 80 atoms): 737 to 996 s each on 32 vCPUs (AMD EPYC).", "single points of a free atom or molecule in VASP, in several spin states (r²SCAN, HSE06) (2 atoms): 82 s on 16 vCPUs (Intel Xeon)."]}